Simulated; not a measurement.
{"formula": "Tl3In(AsO4)2", "space_group": "C2/m", "property": "electric field gradients and quadrupole couplings", "method": {"name": "r²SCAN", "program": "dft", "known_error": "In our tests on 74 crystals, 83 quadrupole couplings of various elements lay typically 10% from the measured ones, and within 25% four times in five, though small ones can be far off."}, "notes": ["The gradients are for atoms at rest. Vzz is the tensor's principal value of largest size. A coupling is the size of eQVzz/h, for the isotope's tabulated quadrupole moment Q (Stone, IAEA, INDC(NDS)-0833, 2021). A site's number counts its element's sites in the structure's order.", "Spin–orbit coupling is left out, which can move the gradients at and beside Tl and In. In our tests it moved some heavy elements' by next to nothing, and Bi's in Bi₂Se₃ by over half.", "We haven't compared a gradient at Tl1 and Tl2 with measurement, so the known error doesn't cover it.", "The remaining notes are on the crystal's structure and ground state.", "The gap in r²SCAN is typically 20 to 30% too narrow, by our tests.", "With spin–orbit coupling a gap in r²SCAN is usually too narrow, so it needn't be nearer the real one than the gap without."], "caution": "Some of these results are doubtful; see the notes after them.", "values": {"sites": {"Tl1": {"Vzz_1e21_V_per_m2": -15.0, "asymmetry": 0.75}, "Tl2": {"Vzz_1e21_V_per_m2": -5.94, "asymmetry": 0.93}, "In": {"Vzz_1e21_V_per_m2": 5.2, "asymmetry": 0.19, "isotope": "115In", "quadrupole_coupling_size_MHz": 97.1, "highest_NQR_line_MHz": 16.1}, "As": {"Vzz_1e21_V_per_m2": -4.46, "asymmetry": 0.8, "Vzz_axis": "towards a neighbouring O", "isotope": "75As", "quadrupole_coupling_size_MHz": 33.5, "highest_NQR_line_MHz": 18.4}, "O1": {"Vzz_1e21_V_per_m2": 13.9, "asymmetry": 0.39, "isotope": "17O", "quadrupole_coupling_size_MHz": 8.59, "highest_NQR_line_MHz": 2.51}, "O2": {"Vzz_1e21_V_per_m2": 12.7, "asymmetry": 0.02, "isotope": "17O", "quadrupole_coupling_size_MHz": 7.87, "highest_NQR_line_MHz": 2.36}, "O3": {"Vzz_1e21_V_per_m2": 12.6, "asymmetry": 0.27, "isotope": "17O", "quadrupole_coupling_size_MHz": 7.8, "highest_NQR_line_MHz": 2.31}}}, "structure": {"cell": {"a": 9.388, "b": 5.774, "c": 8.405, "beta": 90.59}, "sites": [["Tl", "2a", 0, 0, 0], ["Tl", "4i", 0.3097, 0, 0.7932], ["In", "2c", 0, 0, 0.5], ["As", "4i", 0.3467, 0, 0.3153], ["O", "4i", 0.2294, 0, 0.4655], ["O", "4i", 0.2662, 0, 0.1369], ["O", "8j", 0.0426, 0.2634, 0.6779]], "relaxed_in": "r²SCAN", "starting_structure": "a calculated one, made by putting other elements into a structure from the Materials Project or the Crystallography Open Database and relaxing it with the learned potential PET-OMat"}, "ground_state": {"method": "r²SCAN", "program": "dft", "energy_above_hull_meV_per_atom": 16, "magnetic_order": "none"}, "notes_on_the_results": {"notes": ["By Löwdin's projections, As's p orbital along the axis of Vzz holds 0.67 electrons, and the two across it 0.68 each on average. These counts move charge from anions to cations, so they compare only between sites with like neighbours, and to about 0.03 electron. In our tests an imbalance of under 0.2 electron followed the gradient poorly.", "Where the asymmetry is near 1, Vzz's sign and axis say little."]}, "run_times": {"this_property": ["r²SCAN single point with electric field gradients (14 atoms, 180 k-points): 28 s on 4 vCPUs (Intel Xeon).", "r²SCAN single point (14 atoms, 180 k-points): 29 s on 4 vCPUs (Intel Xeon).", "Together these used 3.8 vCPU-minutes."]}}